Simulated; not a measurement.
{"formula": "Tb2OS2", "space_group": "P2_1/c", "property": "relaxed structure and formation energy", "method": {"name": "r²SCAN", "program": "our DFT code", "known_error": "On compounds of trivalent lanthanides with 4f in the core in our tests, it missed measured volumes by 1.5% and five formation enthalpies by 0.1 eV per atom on average. Its competing phases and elements may have used any of our builds. Put on one zero, their energies agreed within 0.13 meV per atom in nine of ten, but about one magnetic run in fifty ended in another state."}, "notes": ["A learned potential took the relaxation's first steps, and DFT finished it. No distortion of lower symmetry was looked for, except any that an order of spins or orbitals brings, so the crystal may be unstable against one.", "The hull is built from a list of measured and predicted phases of these elements, in the same method. Most of those were relaxed by a learned potential and then loosely by DFT, which in a few left the potential's cell as it was.", "A label such as Tb1 counts that element's sites, in the structure's order.", "Tb is calculated as trivalent, with its 4f electrons held in the core, so their moment and levels are left out. Its PAW file is pslibrary's, regenerated with an added f projector that was set by agreement with VASP.", "Holding 4f in the core leaves false steps in formation energy from one lanthanide to the next. In our tests against measurement, and relative to La₂O₃, the sesquioxides in plain r²SCAN are bound too weakly by 0.4 eV for each Pr, 0.25 for Nd and 0.1 for Sm, and too strongly by up to 0.1 for Tb to Er and 0.2 for Tm. Gd's and Lu's, with 4f in the valence, are 0.15 and 0.2 too weak on that scale. The steps are smaller in alloys. The energy above the hull mostly cancels these steps. A frozen 4f shell overstates the lanthanides' contraction. In our r²SCAN tests against measured cells, insulators' volumes were typically 2% too large with Pr or Nd and 1 to 2% too small with Dy to Tm, against 0.5% too large with Y, La or Lu. Tb's filled 4f level can really lie above the anions' bands, and narrow the gap greatly. Tb₂O₃'s measured optical gap is 3.8 eV (quoted by Gillen et al., arXiv:1208.0503), while in our test HSE06 gave 5.1 with Tb's 4f shell frozen.", "The gap in r²SCAN is usually too narrow, unless a real 4f level lies inside it."], "caution": "Some of these results are doubtful; see the notes after them.", "structure": {"cell": {"a": 8.296, "b": 6.925, "c": 6.883, "beta": 99.35}, "sites": [["Tb", "4e", 0.0768, 0.1426, 0.3206], ["Tb", "4e", 0.3616, 0.554, 0.2495], ["O", "4e", 0.1167, 0.0871, 0.6496], ["S", "4e", 0.1796, 0.6355, 0.5737], ["S", "4e", 0.4233, 0.2231, 0.4699]], "relaxed_in": "r²SCAN", "before_relaxation": {"source": "a calculated one from the Materials Project", "space_group": "P2_1/c", "cell": {"a": 8.294, "b": 6.92, "c": 6.879, "beta": 99.36}, "sites": [["Tb", "4e", 0.0765, 0.1424, 0.3205], ["Tb", "4e", 0.3616, 0.5535, 0.2493], ["O", "4e", 0.1167, 0.0873, 0.6494], ["S", "4e", 0.1798, 0.6356, 0.5742], ["S", "4e", 0.4233, 0.223, 0.4698]]}}, "values": {"formation_energy_eV_per_atom": -2.968, "energy_above_hull_meV_per_atom": 6, "band_gap_eV": 2.89, "gap_is_direct": false, "least_direct_gap_eV": 2.99, "density_g_per_cm3": 6.77, "volume_Å3_per_atom": 19.51, "magnetic_order_without_4f_moments": "none", "dimensions_of_bonding": 3, "is_polar": false, "nearest_neighbours_Å": {"Tb–O": 2.26, "Tb–S": 2.75}, "neighbours": {"Tb1": "3 O (1 at 2.26, 1 at 2.27 and 1 at 2.29 Å) and 4 S at 2.79 to 3.17 Å [2 more S at 3.86 to 3.95 Å]", "Tb2": "1 O at 2.26 Å and 6 S at 2.75 to 2.94 Å", "O": "4 Tb (2 at 2.26, 1 at 2.27 and 1 at 2.29 Å)", "S1": "5 Tb at 2.79 to 3.17 Å", "S2": "5 Tb at 2.75 to 2.94 Å"}, "shortest_distances_of_other_pairs_Å": {"Tb–Tb": 3.56}, "lowest_mixture_of_other_formulas": [{"formula": "Tb2S3", "space_group": "Pnma", "share_of_atoms": 0.5, "formation_energy_eV_per_atom": -2.41, "structure_is_from": "the Materials Project"}, {"formula": "Tb2O2S", "space_group": "P-3m1", "share_of_atoms": 0.5, "formation_energy_eV_per_atom": -3.537, "structure_is_from": "the Materials Project"}], "energy_above_that_mixture_meV_per_atom": 6}, "notes_on_the_results": {"notes": ["Through its 3 O and 4 S, Tb1 shares a face with 1 Tb, edges with 8 Tb, and corners with 6 Tb. Through its 1 O and 6 S, Tb2 shares a face with 1 Tb, edges with 8 Tb, and corners with 8 Tb.", "The formation energy is relative to hcp Tb (taken without spin, though weak 5d moments would lower that metal by about 20 meV per atom in r²SCAN with 4f frozen), O₂ molecules and orthorhombic S₈.", "Learned potentials relaxed some other structures of this formula and put them higher, and DFT didn't calculate them, so one may still be lower. The nearest is in space group Pnma, and is estimated to lie about 10 meV per atom higher.", "The relaxed crystal is itself among the listed phases, one from the Materials Project, and the Materials Project or the COD lists a sample in its space group.", "No moments survive from a start with parallel spins.", "The band gap is indirect, from Γ to a point near k = (0.49, 0.32, 0.01). The least direct gap lies at Γ. Here k is in the reciprocal axes of the conventional cell."]}, "run_times": {"relaxation_and_ground_state": ["The learned potential PET-OMat, first guess at the structure, which DFT may not use (20 atoms): 10 s on 4 vCPUs (AMD EPYC).", "Our DFT code, r²SCAN single point (20 atoms, 30 k-points, spin-polarised): 21 s on 4 vCPUs (AMD EPYC).", "Our DFT code, r²SCAN single point (20 atoms, 112 k-points): 11 s on 16 vCPUs (AMD EPYC).", "Our DFT code, r²SCAN relaxation (20 atoms, 30 k-points, 6 steps): 13 s on 16 vCPUs (AMD EPYC).", "Our DFT code, r²SCAN single point with band energies, 2 runs (20 atoms, 24 k-points): 9 s (bands at 21 k-points) and 12 s (bands at 81 k-points) on 16 vCPUs (AMD EPYC).", "Our DFT code, r²SCAN single point with band energies (20 atoms, 24 k-points, bands at 15 k-points): 16 s on 4 vCPUs (AMD EPYC).", "Together these used 15 vCPU-minutes."]}}